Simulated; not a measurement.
{"material": "amorphous SiO₂/largely crystalline HfO₂ with an oxide layer of 50% Li and 50% Sn, at 3.6×10¹⁴ cations/cm²", "family": "thinner and thicker dipole layers between amorphous silica and largely crystalline hafnia", "design": {"dopant": "Sn", "codopant": "Li", "share": 50, "cations": 4}, "added_cations_1e14_per_cm2": {"Li": 1.81, "Sn": 1.81}, "method": "Learned potentials made this structure. NEP89 quenched the two films, and PET-MAD relaxed them, and then, with every mass set to 25 u, melted the middle of the stack at 5000 K, held it at 3200 K for 4.5 ps, cooled it to 1400 K in 9 ps and then to 100 K, and relaxed it. r²SCAN at 500 eV (PAW, Γ point, dipole correction) then relaxed it for up to 12 steps, towards 0.12 eV/Å. Atoms tagged 0 stayed where the potentials put them, and those tagged 2 moved as one body. The undoped stacks' and crystalline oxides' values were calculated beforehand in the DFT code, with the same PAW files. A threshold shift is the vacuum step of a blank, which is the same stack with a layer of HfO₂, less this stack's. The blank's layer has as many cations as this one. What HSE06 adds to the blank is taken from a blank with eight. No cell was tested for whether bonds still join the silica to the hafnia.", "check_against_measurements": "At this dose the method failed its check. With La, Al and Y, mean shifts from the blank were 0.165 V off, where predicting no shift gives 0.166, though the three came out in the measured order. From the stack with no layer, which wasn't the check's zero, they were 0.05 V off. The measured values were interpolated or scaled from other doses, and the other elements and quantities are unchecked at this one. No measured shift was compared for Li. No measured shift was compared for Sn.", "limits": "There is no silicon channel, gate metal or fixed charge, and the layer was put at the interface by hand. The potentials have no explicit long-range electrostatics. PET-MAD's energies favour large dipoles more than r²SCAN's do, so it probably exaggerates differences between layers. The slab's free faces can set its gap. The melt's height is fixed by an assumed volume for each oxide, which the added thickness mostly repeats.", "note": "This is one small glass. Its step scatters from glass to glass by 0.6 to 1.2 V, depending on the layer, so only the mean of many is a prediction. A state's shares are as the DFT code divides it among the atoms, and another division would give other shares.", "zero_of_the_shifts": "The blank only adds HfO₂ to HfO₂, which should shift nothing, yet its vacuum step lies 0.21 ± 0.05 V from that of the stack with no layer, for an unknown cause. So the zero of these shifts is unsure by about that much, and those from the blank were mostly more negative than the measured ones.", "threshold_shift_of_all_cells_V": {"mean": -0.306, "standard_error": 0.077, "cells": 124, "mean_from_the_stack_with_no_layer": -0.094}, "r2SCAN": {"vacuum_step_hafnia_less_silica_eV": -1.819, "slab_gap_eV": 2.356, "highest_filled_state_shares": {"Si": 0.05, "O": 0.93, "Hf": 0.0, "Sn": 0.0, "Li": 0.02}, "lowest_empty_state_shares": {"Si": 0.01, "O": 0.52, "Hf": 0.27, "Sn": 0.2, "Li": 0.0}, "threshold_shift_V": 0.559, "largest_force_left_eV_per_angstrom": 0.068, "dopants": {"Li": {"effective_coordination_number": 2.44, "oxygen_bond_angstrom": 1.832, "share_of_its_oxygens_on_Si": 0.75, "share_of_its_oxygens_on_Hf": 0.5}, "Sn": {"effective_coordination_number": 4.99, "oxygen_bond_angstrom": 2.025, "share_of_its_oxygens_on_Si": 0.27, "share_of_its_oxygens_on_Hf": 0.73}}, "Si_O_Si_bridges": 43, "oxygens_on_one_Si": 10, "O_O_bonds": 0}, "structure_from_the_learned_potentials": {"cell_angstrom": [10.5, 10.5, 27.0], "elements": "Si O Si O O O O O O Si O O O O Si Si O Si O Si O O O O Si O Si Si O O Si O O Si Si Si O O O Si O Si O O O Si Si Si Si O O O O O O O O O O O Si Si O O Si O O Si O O O O O O O Hf Hf O O Hf O O O Hf O O Hf O Hf O O Hf O Hf O O Hf Hf O O Hf O O Hf O O O O Hf Hf Hf O O O O O Hf O Hf O O O O O O O O Hf Hf O O O Hf Hf Hf O O O O O O Hf Hf O O O Sn O Li O O Li Sn", "tags": "000101000011010100011110011110011111011001010010000110010001110111100011112121111121212121212111112212112121222211122122222112111221221212221222111111111", "positions_angstrom": [[9.522, 5.212, 6.393], [1.116, 10.161, 7.603], [8.882, 2.516, 6.386], [2.642, 9.492, 11.717], [2.77, 6.05, 5.56], [6.281, 0.861, 13.326], [8.828, 3.955, 5.609], [6.67, 3.954, 8.959], [2.35, 8.626, 5.678], [1.227, 9.735, 6.014], [0.249, 8.444, 12.859], [7.21, 1.597, 15.832], [7.623, 1.512, 6.119], [4.272, 8.136, 10.156], [9.323, 7.994, 6.332], [3.415, 4.401, 9.125], [2.025, 3.406, 5.298], [4.542, 7.228, 8.843], [2.175, 1.933, 7.348], [3.16, 0.345, 11.011], [7.23, 10.314, 10.874], [0.854, 1.854, 9.509], [2.444, 1.714, 11.614], [5.944, 7.46, 8.025], [6.15, 8.318, 6.645], [4.709, 0.304, 11.366], [7.159, 8.445, 15.013], [9.39, 7.964, 9.413], [2.88, 0.323, 9.419], [8.635, 5.38, 7.76], [1.447, 2.0, 5.891], [8.936, 1.527, 10.272], [6.256, 2.245, 10.902], [5.488, 6.711, 13.225], [9.187, 2.844, 11.156], [1.492, 2.739, 10.718], [1.71, 0.561, 5.17], [4.271, 3.065, 9.409], [4.132, 7.417, 12.694], [3.375, 7.465, 6.128], [9.518, 6.581, 5.55], [6.201, 0.793, 11.667], [7.717, 8.217, 6.225], [4.315, 5.71, 9.435], [3.365, 7.484, 7.754], [2.111, 4.739, 6.274], [0.512, 7.154, 11.917], [8.258, 4.146, 8.735], [6.875, 0.624, 7.285], [3.033, 4.495, 7.569], [9.944, 7.774, 7.838], [8.288, 2.845, 12.488], [0.232, 3.067, 11.655], [5.924, 9.937, 6.737], [8.842, 2.826, 7.984], [9.701, 9.538, 9.887], [4.935, 7.755, 5.673], [0.576, 4.932, 6.772], [10.242, 9.147, 5.644], [10.196, 7.068, 10.531], [8.457, 0.053, 9.778], [5.813, 2.668, 9.396], [5.98, 1.523, 8.277], [7.871, 7.694, 9.608], [3.297, 8.015, 11.466], [8.874, 4.168, 10.235], [6.26, 8.06, 13.763], [1.67, 0.915, 8.501], [10.326, 1.927, 6.014], [8.086, 10.448, 8.13], [2.161, 4.102, 10.142], [2.04, 7.032, 11.365], [7.751, 4.109, 14.659], [8.433, 6.281, 18.138], [1.619, 4.702, 21.825], [10.345, 2.023, 17.552], [8.624, 6.147, 20.295], [6.539, 4.198, 17.218], [8.67, 8.769, 17.831], [8.058, 5.078, 16.326], [9.999, 6.021, 15.999], [7.356, 7.068, 15.913], [6.867, 2.312, 19.819], [3.471, 2.231, 17.475], [1.612, 2.259, 21.762], [8.45, 9.255, 14.588], [3.368, 3.555, 21.401], [1.431, 6.418, 18.198], [6.869, 3.562, 21.406], [4.592, 2.52, 15.423], [5.122, 9.953, 21.822], [2.16, 9.858, 16.611], [10.366, 7.554, 19.804], [3.286, 6.446, 17.486], [1.697, 2.56, 16.358], [1.701, 0.81, 18.112], [8.629, 2.301, 14.4], [5.556, 0.73, 15.241], [6.872, 10.282, 20.008], [8.625, 9.959, 21.82], [7.086, 2.42, 17.749], [3.372, 5.026, 20.01], [10.038, 1.162, 15.809], [6.943, 7.892, 17.785], [10.369, 10.281, 19.998], [3.794, 0.44, 16.322], [3.367, 2.304, 19.814], [9.057, 3.491, 17.207], [5.122, 0.896, 20.299], [10.372, 8.808, 21.388], [1.62, 0.893, 20.287], [10.361, 2.308, 19.808], [10.292, 3.472, 14.586], [10.114, 1.017, 13.416], [5.212, 6.628, 18.142], [8.62, 2.266, 21.771], [5.122, 6.144, 20.298], [6.269, 9.338, 16.108], [3.373, 8.807, 21.392], [6.882, 7.56, 19.813], [3.376, 7.553, 19.809], [3.374, 10.278, 20.001], [5.116, 4.705, 21.83], [3.217, 8.278, 16.843], [0.424, 8.769, 16.207], [1.622, 7.511, 21.757], [2.283, 3.763, 13.966], [10.145, 7.421, 17.57], [3.834, 4.355, 15.129], [8.632, 7.516, 21.77], [6.871, 5.032, 20.016], [8.656, 1.139, 18.23], [8.62, 0.9, 20.293], [1.621, 6.139, 20.291], [1.203, 2.01, 14.429], [5.115, 2.262, 21.775], [3.676, 4.262, 17.192], [5.127, 7.512, 21.768], [8.621, 4.71, 21.826], [10.371, 5.026, 20.006], [2.44, 5.865, 15.589], [6.877, 8.809, 21.398], [10.367, 3.556, 21.397], [1.623, 9.953, 21.812], [5.284, 1.489, 18.088], [6.389, 5.914, 12.208], [0.777, 5.25, 14.614], [5.069, 5.69, 14.445], [7.263, 6.635, 10.824], [1.736, 10.498, 14.703], [0.197, 5.859, 12.868], [7.266, 4.449, 12.843], [10.349, 9.679, 14.32]]}, "structure_after_r2SCAN": {"cell_angstrom": [10.5, 10.5, 27.0], "elements": "Si O Si O O O O O O Si O O O O Si Si O Si O Si O O O O Si O Si Si O O Si O O Si Si Si O O O Si O Si O O O Si Si Si Si O O O O O O O O O O O Si Si O O Si O O Si O O O O O O O Hf Hf O O Hf O O O Hf O O Hf O Hf O O Hf O Hf O O Hf Hf O O Hf O O Hf O O O O Hf Hf Hf O O O O O Hf O Hf O O O O O O O O Hf Hf O O O Hf Hf Hf O O O O O O Hf Hf O O O Sn O Li O O Li Sn", "tags": "000101000011010100011110011110011111011001010010000110010001110111100011112121111121212121212111112212112121222211122122222112111221221212221222111111111", "positions_angstrom": [[9.522, 5.212, 6.393], [1.116, 10.161, 7.603], [8.882, 2.516, 6.386], [2.796, 9.52, 11.761], [2.77, 6.05, 5.56], [6.29, 0.7, 13.173], [8.828, 3.955, 5.609], [6.67, 3.954, 8.959], [2.35, 8.626, 5.678], [1.227, 9.735, 6.014], [0.469, 8.477, 12.752], [7.686, 1.694, 15.564], [7.623, 1.512, 6.119], [4.381, 8.141, 10.16], [9.323, 7.994, 6.332], [3.457, 4.408, 9.111], [2.025, 3.406, 5.298], [4.542, 7.228, 8.843], [2.175, 1.933, 7.348], [3.199, 0.363, 10.983], [7.255, 10.262, 10.775], [0.903, 1.898, 9.5], [2.485, 1.749, 11.624], [5.944, 7.46, 8.025], [6.15, 8.318, 6.645], [4.764, 0.394, 11.125], [7.656, 8.536, 14.701], [9.504, 7.849, 9.445], [2.839, 0.29, 9.423], [8.635, 5.38, 7.76], [1.447, 2.0, 5.891], [9.038, 1.458, 10.222], [6.369, 2.249, 10.869], [5.833, 6.792, 13.135], [9.251, 2.776, 11.102], [1.542, 2.795, 10.683], [1.71, 0.561, 5.17], [4.289, 3.061, 9.42], [4.53, 7.704, 12.768], [3.375, 7.465, 6.128], [9.518, 6.581, 5.55], [6.255, 0.76, 11.549], [7.717, 8.217, 6.225], [4.379, 5.704, 9.414], [3.365, 7.484, 7.754], [2.111, 4.739, 6.274], [0.775, 7.177, 11.847], [8.258, 4.146, 8.735], [6.875, 0.624, 7.285], [3.033, 4.495, 7.569], [9.944, 7.774, 7.838], [8.404, 2.674, 12.46], [0.275, 3.149, 11.578], [5.924, 9.937, 6.737], [8.842, 2.826, 7.984], [9.684, 9.447, 9.881], [4.935, 7.755, 5.673], [0.576, 4.932, 6.772], [10.242, 9.147, 5.644], [10.653, 7.132, 10.369], [8.504, 0.007, 9.739], [5.832, 2.66, 9.395], [5.98, 1.523, 8.277], [8.08, 7.323, 9.768], [3.544, 8.078, 11.563], [8.847, 4.115, 10.245], [6.924, 7.98, 13.41], [1.67, 0.915, 8.501], [10.326, 1.927, 6.014], [8.086, 10.448, 8.13], [2.214, 4.156, 10.139], [2.38, 6.985, 11.582], [8.313, 4.296, 14.385], [8.971, 6.402, 17.876], [2.163, 4.854, 21.54], [10.88, 2.107, 17.261], [9.168, 6.299, 20.01], [7.075, 4.326, 16.993], [9.201, 8.887, 17.573], [8.566, 5.22, 16.067], [10.535, 6.081, 15.799], [7.971, 7.214, 15.64], [7.411, 2.464, 19.534], [3.974, 2.364, 17.195], [2.156, 2.411, 21.478], [8.833, 9.533, 14.354], [3.911, 3.706, 21.117], [1.991, 6.564, 17.919], [7.413, 3.713, 21.121], [5.072, 2.632, 15.2], [5.666, 10.105, 21.537], [2.608, 9.987, 16.318], [10.91, 7.706, 19.519], [3.825, 6.595, 17.156], [2.266, 2.627, 16.014], [2.202, 0.953, 17.848], [9.155, 2.435, 14.298], [5.991, 0.779, 15.108], [7.416, 10.433, 19.724], [9.168, 10.111, 21.535], [7.619, 2.54, 17.465], [3.916, 5.177, 19.725], [10.572, 1.122, 15.616], [7.473, 8.034, 17.498], [10.912, 10.432, 19.713], [4.251, 0.538, 16.109], [3.91, 2.456, 19.529], [9.557, 3.523, 16.776], [5.666, 1.048, 20.015], [10.916, 8.96, 21.103], [2.163, 1.045, 20.002], [10.904, 2.46, 19.523], [10.858, 3.517, 14.395], [10.563, 1.138, 13.214], [5.742, 6.785, 17.853], [9.164, 2.418, 21.486], [5.666, 6.296, 20.014], [6.697, 9.35, 15.812], [3.917, 8.959, 21.107], [7.426, 7.712, 19.528], [3.919, 7.705, 19.524], [3.918, 10.429, 19.716], [5.66, 4.857, 21.545], [3.68, 8.416, 16.512], [0.896, 8.853, 15.923], [2.165, 7.663, 21.472], [2.784, 3.886, 13.627], [10.676, 7.519, 17.309], [4.305, 4.451, 14.866], [9.175, 7.668, 21.485], [7.415, 5.184, 19.731], [9.191, 1.272, 17.965], [9.164, 1.052, 20.008], [2.165, 6.291, 20.006], [1.763, 2.093, 14.054], [5.658, 2.414, 21.491], [4.155, 4.393, 16.913], [5.671, 7.664, 21.483], [9.165, 4.862, 21.542], [10.914, 5.178, 19.721], [2.895, 5.954, 15.297], [7.421, 8.961, 21.113], [10.911, 3.708, 21.113], [2.166, 10.105, 21.528], [5.819, 1.587, 17.774], [6.322, 5.737, 12.067], [1.248, 5.32, 14.373], [5.521, 5.953, 14.523], [6.912, 6.261, 10.446], [2.23, 10.59, 14.406], [0.362, 5.882, 12.749], [7.573, 4.484, 12.651], [10.76, 9.831, 14.143]]}, "run_times": ["melt and quench of 2 cells with the learned potential PET-MAD, 64 runs (153 atoms): 2,410 to 6,810 s each on 4 vCPUs (AMD EPYC, Intel Xeon).", "r²SCAN relaxation, 128 runs (153 atoms): 100 to 807 s each on 16 vCPUs (AMD EPYC, Intel Xeon).", "HSE06 single point, 4 runs (153 atoms): 536 to 932 s each on 16 vCPUs (AMD EPYC, Intel Xeon)."]}